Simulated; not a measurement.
{"formula": "Lu2SnAt2", "space_group": "R-3m", "property": "relaxed structure and formation energy", "method": {"name": "r²SCAN+rVV10", "program": "our DFT code", "known_error": "On layered crystals in our tests, it missed measured formation enthalpies by 0.08 eV per atom and volumes by 1.9% on average."}, "notes": ["The values with spin–orbit coupling rest on a further run, with no atom moved. All the others leave it out. In our tests on six compounds, our DFT code and VASP differed by 0.01 eV per atom on average in the coupling's effect on the formation energy. The states at the Fermi level that it has with the coupling are averaged over about 0.1 eV.", "The hull is built from a list of measured and predicted phases of these elements, in the same method. Most of those were relaxed by a learned potential and then loosely by DFT, which in a few left the potential's cell as it was.", "Our list of phases has no other structure of this formula, so none was compared.", "Nearly all the compounds of At from which the hull is built are copies of like elements' compounds, so a missing competing phase is likelier than usual.", "Spin–orbit coupling, left out unless a result names it, is strong in At. In our r²SCAN tests it raised four astatides' formation energies by 0.2 eV per At atom, lowered KAtF₄'s by as much, and narrowed the astatides' gaps by up to 0.9 eV.", "Astatine has no stable isotope, so this crystal is radioactive.", "With spin–orbit coupling a gap in r²SCAN+rVV10 is usually too narrow, so it needn't be nearer the real one than the gap without."], "caution": "Some of these results are doubtful; see the notes after them.", "values": {"formation_energy_eV_per_atom": -1.009, "energy_above_hull_meV_per_atom": 16, "band_gap_eV": 0.19, "gap_is_direct": false, "least_direct_gap_eV": 0.84, "density_g_per_cm3": 8.49, "volume_Å3_per_atom": 34.77, "magnetic_order": "none", "formation_energy_with_spin_orbit_eV_per_atom": -0.924, "band_gap_with_spin_orbit_eV": 0.0, "states_at_fermi_level_with_spin_orbit_per_eV_per_atom": 0.08, "dimensions_of_bonding": 2, "is_polar": false, "nearest_neighbours_Å": {"Lu–Sn": 2.97, "Lu–At": 3.21}, "neighbours": {"Lu": "3 Sn at 2.97 Å and 3 At at 3.21 Å", "Sn": "6 Lu at 2.97 Å [octahedron, angles 86 to 94°]", "At": "3 Lu at 3.21 Å"}, "lowest_mixture_of_other_formulas": [{"formula": "LuAt3", "space_group": "R-3", "share_of_atoms": 0.533, "formation_energy_eV_per_atom": -1.244, "structure_is_by_analogy": true}, {"formula": "Lu5Sn4", "space_group": "Pnma", "share_of_atoms": 0.36, "formation_energy_eV_per_atom": -0.773, "structure_is_by_analogy": true}, {"formula": "Lu5Sn3", "space_group": "P6_3/mcm", "share_of_atoms": 0.107, "formation_energy_eV_per_atom": -0.775, "structure_is_from": "the Materials Project"}], "energy_above_that_mixture_meV_per_atom": 16}, "structure": {"cell": {"a": 4.329, "c": 32.14}, "sites": [["Lu", "6c", 0, 0, 0.3832], ["Sn", "3a", 0, 0, 0], ["At", "6c", 0, 0, 0.2208]], "relaxed_in": "r²SCAN+rVV10", "before_relaxation": {"source": "a guess, made by putting other elements into a structure that a learned potential had relaxed, and scaling its cell", "space_group": "R-3m", "cell": {"a": 4.256, "c": 34.284}, "sites": [["Lu", "6c", 0, 0, 0.378], ["Sn", "3a", 0, 0, 0], ["At", "6c", 0, 0, 0.2292]]}}, "notes_on_the_results": {"notes": ["DFT reaches this structure both by itself and after a learned potential has taken the relaxation's first steps. No distortion of lower symmetry was looked for, except any that an order of spins or orbitals brings, so the crystal may be unstable against one.", "With a gap as narrow as this crystal's, r²SCAN+rVV10 can put the wrong valley lowest, as it does in Ge.", "The strongest bonds, judged by their lengths, form layers, and the shortest contact between those is At–At at 4.28 Å.", "The formation energy is relative to hcp Lu (ferromagnetic in r²SCAN+rVV10, unlike the real metal; the moments lower that metal by about 25 meV per Lu atom), grey Sn and solid At₂ (a calculated form, as the solid has never been made).", "No moments survive from a start with parallel spins.", "The band gap is indirect, from Γ to the zone-boundary point k = (0.5, 0, 0.5). The least direct gap lies at the zone-boundary point k = (0.5, 0, 0.5). Here k is in the reciprocal axes of the conventional cell.", "With spin–orbit coupling it has no gap, as the valence and conduction bands overlap by at least 0.13 eV.", "In r²SCAN+rVV10, a gap as narrow as this crystal's is often half the real one, or less."]}, "run_times": {"relaxation_and_ground_state": ["The learned potential PET-MAD, first guess at the structure, which DFT may not use (5 atoms): 11 s on 4 vCPUs (Intel Xeon).", "Our DFT code, r²SCAN+rVV10 single point, 7 runs (5 atoms): from 20 s (100 k-points, light settings) to 46 s (64 k-points, spin-polarised) on 4 vCPUs (Intel Xeon), summing to 4.1 min.", "Our DFT code, r²SCAN+rVV10 relaxation, 2 runs (5 atoms, 338 k-points): 79 s (6 steps) and 2.4 min (20 steps) on 16 vCPUs (Intel Xeon).", "Our DFT code, r²SCAN+rVV10 relaxation, 2 runs (5 atoms, 64 k-points): 53 s (4 steps) and 2.0 min (8 steps) on 4 vCPUs (Intel Xeon).", "Our DFT code, r²SCAN+rVV10 single point with band energies, 2 runs (5 atoms, 147 k-points): 30 s (bands at 33 k-points) and 47 s (bands at 95 k-points) on 4 vCPUs (Intel Xeon).", "Our DFT code, r²SCAN+rVV10+SOC single point with band energies (5 atoms, 100 k-points, bands at 8 k-points): 1.8 min on 4 vCPUs (Intel Xeon).", "Our DFT code, r²SCAN+rVV10+SOC single point with density of states (5 atoms, 121 k-points, 968-point k-mesh for the density of states): 71 s on 16 vCPUs (Intel Xeon).", "Together these used 2.0 vCPU-hours."]}}